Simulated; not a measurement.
{"formula": "LaCo2Ga", "space_group": "Pmma", "property": "electric field gradients and quadrupole couplings", "method": {"name": "r²SCAN", "program": "dft", "known_error": "In our tests on 74 crystals, none a known magnet or with a U, 83 quadrupole couplings lay typically 10% from the measured ones, but small ones can be far off, and in four salts with nearly degenerate d orbitals Fe's Mössbauer splittings were mostly 1.6 to 3 times too large."}, "notes": ["The gradients are for atoms at rest. Vzz is the tensor's principal value of largest size. A coupling is the size of eQVzz/h, for the isotope's tabulated quadrupole moment Q (Stone, IAEA, INDC(NDS)-0833, 2021). A site's number counts its element's sites in the structure's order.", "The gradients are those of the magnetic state, whose order, uneven filling of the orbitals or slight distortion can give a site a gradient or an asymmetry that the structure's symmetry forbids. Where it makes a site's atoms differ, the largest is given. An NQR line leaves out the hyperfine field of that order, which would split it.", "The remaining notes are on the crystal's structure and ground state.", "r²SCAN puts the magnetic metals Cr, Fe and Co too low in energy beside many of their compounds, so one that has been made can seem unstable, most of all where that element is among its competing phases.", "r²SCAN can give a metal moments that are too large, or that the real one lacks, and can choose the wrong order."], "caution": "Some of these results are doubtful; see the notes after them.", "structure": {"cell": {"a": 5.205, "b": 3.938, "c": 7.153}, "sites": [["La", "2e", 0.25, 0, 0.3211], ["Co", "2b", 0, 0.5, 0], ["Co", "2e", 0.25, 0, 0.9285], ["Ga", "2f", 0.25, 0.5, 0.7037]], "relaxed_in": "r²SCAN", "starting_structure": "a calculated one from the Alexandria database"}, "values": {"sites": {"La": {"Vzz_1e21_V_per_m2": 0.87, "asymmetry": 0.86, "isotope": "139La", "quadrupole_coupling_size_MHz": 4.33, "highest_NQR_line_MHz": 0.855}, "Co1": {"Vzz_1e21_V_per_m2": -5.66, "asymmetry": 0.32, "isotope": "59Co", "quadrupole_coupling_size_MHz": 57.5, "highest_NQR_line_MHz": 12.2}, "Co2": {"Vzz_1e21_V_per_m2": -1.13, "asymmetry": 0.12, "isotope": "59Co", "quadrupole_coupling_size_MHz": 11.5, "highest_NQR_line_MHz": 2.46}, "Ga": {"Vzz_1e21_V_per_m2": -2.78, "asymmetry": 0.56, "Vzz_axis": "along c", "isotope": "69Ga", "quadrupole_coupling_size_MHz": 11.5, "highest_NQR_line_MHz": 6.03}}}, "ground_state": {"method": "r²SCAN", "program": "dft", "energy_above_hull_meV_per_atom": 55, "magnetic_order": "antiferromagnetic", "kind_of_order_is_decided_in_this_method": false}, "notes_on_the_results": {"notes": ["By Löwdin's projections, Ga's p orbital along the axis of Vzz holds 0.87 electrons, and the two across it 0.81 each on average. These counts move charge from anions to cations, so they compare only between sites with like neighbours, and to about 0.03 electron. In our tests an imbalance of under 0.2 electron followed the gradient poorly.", "At La, Co1 and Co2, a coarser mesh of k-points may change the gradient by up to a quarter, or by 0.04 × 10²¹ V/m² where it is small.", "Where the asymmetry is near 1, Vzz's sign and axis say little.", "The remaining notes are on the crystal's structure and ground state.", "The magnetic order is undecided, since the lowest states are too close to rank with confidence."]}, "run_times": {"this_property": ["r²SCAN single point with electric field gradients, 2 runs (16 atoms, spin-polarised): 55 s (330 k-points) and 98 s (648 k-points) on 16 vCPUs (AMD EPYC).", "r²SCAN single point (16 atoms, 330 k-points, spin-polarised): 68 s on 16 vCPUs (AMD EPYC).", "Together these used 59 vCPU-minutes."]}}